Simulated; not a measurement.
{"formula": "TlRu(SO4)2", "space_group": "C2/m", "property": "effective masses", "method": {"name": "r²SCAN without spin–orbit coupling or phonons, as the bare bands' conductivity masses, averaged over each edge's carriers at 300 K", "program": "The DFT code and BoltzTraP2 26.3.1"}, "notes": ["A carrier's mass is the harmonic mean over directions.", "The distance to the next band is the least at one k-point, among the states within 0.1 eV of the edge.", "The masses are averaged over magnetic domains.", "Spin–orbit coupling on its heavy atoms can change the masses markedly.", "The moments are held in their order, which a real crystal may have lost at 300 K. Another order, even of nearly the same energy, can halve or double a heavy mass.", "Values are capped at 50 mₑ. A heavier mass is only rough, and the interpolation's noise can make it far too light.", "The remaining notes are on the crystal's structure and ground state.", "The magnetic orders were compared without spin–orbit coupling, which is strong on Ru, and can change which is lowest.", "r²SCAN can choose the wrong magnetic order, or give one to a crystal that really has none."], "caution": "Some of these results are doubtful; see the notes after them.", "values": {"electron_mass_mₑ": 43, "electron_masses_by_direction_mₑ": {"at 13° from c": 31, "along b": "over 50", "at 13° from the normal to the bc plane": "over 50"}, "electron_density_of_states_mass_mₑ": 16, "effective_density_of_conduction_states_at_300_K_per_cm3": 1.5e+21, "distance_to_the_next_conduction_band_of_its_spin_eV": 1.16, "hole_mass_mₑ": 8.6, "hole_masses_by_direction_mₑ": {"along a": 4.9, "along b": 7.0, "normal to the ab plane": "over 50"}, "hole_density_of_states_mass_mₑ": 8.0, "effective_density_of_valence_states_at_300_K_per_cm3": 5.7e+20, "distance_to_the_next_valence_band_of_its_spin_eV": 0.26}, "structure": {"cell": {"a": 8.13, "b": 5.192, "c": 8.215, "beta": 95.76}, "sites": [["Tl", "2a", 0, 0, 0], ["Ru", "2c", 0, 0, 0.5], ["S", "4i", 0.3791, 0, 0.6897], ["O", "4i", 0.2541, 0, 0.5478], ["O", "4i", 0.3179, 0, 0.8492], ["O", "8j", 0.0099, 0.2684, 0.3215]], "relaxed_in": "r²SCAN", "starting_structure": "a calculated one from the Alexandria database"}, "ground_state": {"method": "r²SCAN", "program": "dft", "energy_above_hull_meV_per_atom": 7, "magnetic_order": "antiferromagnetic"}, "notes_on_the_results": {"notes": ["Electrons: 31.2 mₑ at 13° from c, 50 along b and 57 at 13° from the normal to the bc plane, with a harmonic mean of 43.1. Their density-of-states mass, with all bands and valleys, is 15.5 mₑ. At the edge's own wavevector, the next band of its spin lies 1.22 eV higher. Among the states within 0.1 eV of the edge, that vertical distance falls to about 1.16 eV.", "Holes: 4.91 mₑ along a, 7.04 along b and 600 normal to the ab plane, with a harmonic mean of 8.64. Their density-of-states mass, with all bands and valleys, is 7.99 mₑ. At the edge's own wavevector, the next band of its spin lies 0.45 eV lower. Among the states within 0.1 eV of the edge, that vertical distance falls to about 0.26 eV.", "The gap of these bands, 0.76 eV, is well under HSE06's, 2.40, so their edges may be other states than the real ones, or have other shapes.", "The magnetic cell is twice as large as the crystal's primitive cell. That folds the bands, so the next band can be the same one, brought from another wavevector.", "The remaining notes are on the crystal's structure and ground state.", "The crystal lies 7 meV per atom above another structure of this formula, one from our own calculations in space group R-3.", "Without a U, the gap in r²SCAN of a compound with moments on an open d shell can be several times too narrow."], "on_the_method": {"known_error": "We have no test on magnets or on bands as narrow as its electrons' and holes', whose masses depend strongly on the functional, and whose real carriers often hop as small polarons."}}, "run_times": {"this_property": ["r²SCAN single point with band energies, 4 runs (24 atoms, 128 k-points, spin-polarised): from 45 s (bands at 101 k-points) to 2.4 min (bands at 320 k-points) on 16 vCPUs (Intel Xeon), summing to 5.8 min.", "BoltzTraP2, band interpolation and Boltzmann transport (24 atoms, 8 bands, 171 irreducible k-points): 6 s on 4 vCPUs (AMD EPYC).", "Together these used 93 vCPU-minutes."]}}